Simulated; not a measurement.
{"formula": "Ba2GeTe2S2", "space_group": "P2_1/m", "property": "effective masses", "method": {"name": "r²SCAN+rVV10 without spin–orbit coupling or phonons, as the bare bands' conductivity masses, averaged over each edge's carriers at 300 K", "program": "The DFT code and BoltzTraP2 26.3.1", "known_error": "In our tests against HSE06 with spin–orbit coupling, r²SCAN's mean masses were 8% off for the electrons of 12 semiconductors and 13% off for the holes of nine, which were mostly too light."}, "notes": ["A carrier's mass is the harmonic mean over directions.", "The distance to the next band is the least at one k-point, among the states within 0.1 eV of the edge.", "Spin–orbit coupling on its heavy atoms can change the masses markedly.", "Coordinates of k are in the reciprocal axes of the conventional cell.", "The remaining notes are on the crystal's structure and ground state.", "Without spin–orbit coupling, a narrow gap in r²SCAN+rVV10 of a compound of Sb, Te, Hg or Tl can be too wide as well as too narrow.", "With spin–orbit coupling a gap in r²SCAN+rVV10 is usually too narrow, so it needn't be nearer the real one than the gap without."], "structure": {"cell": {"a": 7.319, "b": 7.034, "c": 9.111, "beta": 108.2}, "sites": [["Ba", "2e", 0.2117, 0.25, 0.0529], ["Ba", "2e", 0.2097, 0.25, 0.5521], ["Ge", "2e", 0.7841, 0.25, 0.1963], ["Te", "2e", 0.6121, 0.25, 0.4032], ["Te", "2e", 0.6139, 0.25, 0.9036], ["S", "4f", 0.0144, 0.504, 0.7519]], "relaxed_in": "r²SCAN+rVV10", "starting_structure": "a calculated one from the Open Quantum Materials Database"}, "values": {"electron_mass_mₑ": 0.51, "electron_masses_by_direction_mₑ": {"at 2° from c": 0.23, "along b": 1.2, "at 2° from the normal to the bc plane": 1.6}, "electron_density_of_states_mass_mₑ": 0.72, "effective_density_of_conduction_states_at_300_K_per_cm3": 1.5e+19, "conduction_bottom_at": "zone-boundary point k = (0.5, 0, 0)", "distance_to_the_next_conduction_band_eV": 0.37, "hole_mass_mₑ": 0.63, "hole_masses_by_direction_mₑ": {"along b": 0.31, "at 4° from c": 1.1, "at 4° from the normal to the bc plane": 1.5}, "hole_density_of_states_mass_mₑ": 0.74, "effective_density_of_valence_states_at_300_K_per_cm3": 1.6e+19, "valence_top_at": "Γ", "distance_to_the_next_valence_band_eV": 0.42}, "ground_state": {"method": "r²SCAN+rVV10", "program": "dft", "energy_above_hull_meV_per_atom": 0, "magnetic_order": "none"}, "run_times": {"this_property": ["r²SCAN+rVV10 single point with band energies, 6 runs (14 atoms, 24 k-points): from 11 s (bands at 39 k-points) to 29 s (bands at 258 k-points) on 16 vCPUs (AMD EPYC), summing to 2.4 min.", "BoltzTraP2, band interpolation and Boltzmann transport (14 atoms, 4 bands, 726 irreducible k-points): 16 s on 4 vCPUs (Intel Xeon).", "Together these used 39 vCPU-minutes."]}}